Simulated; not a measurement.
{"formula": "LaVO3", "space_group": "P2_1/c", "property": "effective masses", "method": {"name": "r²SCAN+U without spin–orbit coupling or phonons, as the bare bands' conductivity masses, averaged over each edge's carriers at 300 K", "program": "The DFT code and BoltzTraP2 26.3.1"}, "notes": ["A carrier's mass is the harmonic mean over directions.", "The distance to the next band is the least at one k-point, among the states within 0.1 eV of the edge.", "The moments are held in their order, which a real crystal may have lost at 300 K. Another order, even of nearly the same energy, can halve or double a heavy mass.", "Values are capped at 50 mₑ. A heavier mass is only rough, and the interpolation's noise can make it far too light.", "These masses can depend strongly on the U, and with the same U two codes differed by a quarter in one of our tests. Real carriers in such a crystal may hop as small polarons, which are left out.", "Coordinates of k are in the reciprocal axes of the conventional cell.", "The remaining notes are on the crystal's structure and ground state.", "In our tests on oxides, the gap in r²SCAN with a U missed measured ones by 0.5 eV on average, and was about as often too wide as too narrow.", "r²SCAN+U can choose the wrong magnetic order, or give one to a crystal that really has none.", "With a U, an order of the d orbitals can distort a crystal far more than it really does."], "caution": "Some of these results are doubtful; see the notes after them.", "values": {"electron_mass_mₑ": 12, "electron_masses_by_direction_mₑ": {"at 6° from the normal to the bc plane": 7.3, "at 6° from c": 16, "along b": 25}, "electron_density_of_states_mass_mₑ": 16, "effective_density_of_conduction_states_at_300_K_per_cm3": 1.6e+21, "conduction_bottom_at": "zone-boundary point k = (0, 0.5, 0.5)", "distance_to_the_next_conduction_band_of_its_spin_eV": 0.01, "hole_mass_mₑ": 5.9, "hole_masses_by_direction_mₑ": {"along c": 3.2, "along b": 5.5, "along a": "over 50"}, "hole_density_of_states_mass_mₑ": 10, "effective_density_of_valence_states_at_300_K_per_cm3": 8.1e+20, "valence_top_at": "zone-boundary point k = (0, 0.5, 0.5)", "distance_to_the_next_valence_band_of_its_spin_eV": 0.0}, "measured": ["Measured on LaVO3 (Pnma): hole mass 17 m_e (polycrystal, from transport data)."], "structure": {"cell": {"a": 7.739, "b": 5.579, "c": 5.63, "beta": 90.21}, "sites": [["La", "4e", 0.2501, 0.0086, 0.4647], ["V", "2a", 0, 0, 0], ["V", "2b", 0.5, 0, 0], ["O", "4e", 0.0395, 0.2179, 0.7082], ["O", "4e", 0.25, 0.5729, 0.5134], ["O", "4e", 0.4599, 0.2096, 0.7196]], "relaxed_in": "r²SCAN+U (U = 1 eV on V)", "starting_structure": "a measured one from the Crystallography Open Database"}, "ground_state": {"method": "r²SCAN+U", "program": "dft", "energy_above_hull_meV_per_atom": 0, "magnetic_order": "antiferromagnetic"}, "notes_on_the_results": {"notes": ["Holes, whose edge lies at the zone-boundary point k = (0, 0.5, 0.5): 3.22 mₑ along c, 5.47 along b and 58 along a, with a harmonic mean of 5.88. Their density-of-states mass, with all bands and valleys, is 10.1 mₑ. At the edge's own wavevector, the next band of its spin lies 0.01 eV lower. Among the states within 0.1 eV of the edge, that vertical distance falls to zero.", "The gap of these bands, 1.36 eV, is well under HSE06's, 2.76, but HSE06 can overstate the gaps of such compounds, so either may be the nearer.", "The remaining notes are on the crystal's structure and ground state.", "The crystal's structure is within 0.1 Å of space group Pnma.", "The crystal's relaxation began in space group Pnma with 20 atoms in the primitive cell, and didn't keep that symmetry.", "The lowest calculated mixture of competing phases rests on the fitted energy of V, with which that metal's compounds are usually off by 0.1 eV for each of its atoms, and seldom by over 0.3. Alloys and other metal-rich compounds of V are left out in r²SCAN+U, and one of them might lower the mixture."], "on_the_method": {"known_error": "We have no test on magnets or on bands as narrow as its electrons' and holes', whose masses depend strongly on the functional and the U, and whose real carriers often hop as small polarons."}}, "run_times": {"this_property": ["r²SCAN+U single point with band energies, 6 runs (20 atoms, 150 k-points, spin-polarised): from 80 s (bands at 1 k-point) to 4.9 min (bands at 320 k-points) on 16 vCPUs (Intel Xeon), summing to 13 min.", "BoltzTraP2, band interpolation and Boltzmann transport (20 atoms, 12 bands, 488 irreducible k-points): 14 s on 4 vCPUs (AMD EPYC).", "Together these used 3.6 vCPU-hours."]}}